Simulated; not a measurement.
{"formula": "BaLa2Sc2O7", "space_group": "P4_2/mnm", "property": "point defect", "of": {"defect": "La on Ba's site"}, "method": {"name": "HSE06 supercell at one k-point, with the atoms held where r²SCAN left them after a search in PBEsol, and corrected for its size", "program": "VASP 6.6.1, with our DFT code for the band gap and the permittivities, and pydefect 0.10.1 for the correction", "known_error": "This sort of defect wasn't checked systematically, but donors' levels deeper than 0.1 eV were 0.3 eV from measured ones on average, and anion vacancies' 0.5 eV."}, "notes": ["Charges from +1 to −1 were calculated, in a supercell of 192 atoms whose images lie 11.6 Å apart. There, at one mean-value k-point, away from Γ, VASP relaxed ten defect structures with PBEsol, and then, with r²SCAN, the best at each charge that the defect held. A relaxation stops, often at its first step in the second functional, once it is predicted to gain under 4 meV more in the first or 8 meV in the second, and that gain is counted. One that runs out of steps may have up to 50 meV left. The size correction (after Kumagai and Oba) uses a static permittivity of 25.", "Only the nearest neighbours are listed, so longer bonds may be left out.", "The remaining notes are on the crystal's structure and ground state.", "The gap in r²SCAN is typically 20 to 30% too narrow, by our tests."], "caution": "Some of these results are doubtful; see the notes after them.", "values": {"host_band_gap_eV": 5.33, "stable_charges": null, "transition_levels": [{"charges": "+1/0", "above_valence_band_eV": null, "below_conduction_band_eV": null}]}, "structure": {"cell": {"a": 5.824, "c": 20.663}, "sites": [["Ba", "4f", 0.2418, 0.2418, 0], ["La", "8j", 0.23, 0.23, 0.1836], ["Sc", "8j", 0.2443, 0.2443, 0.4007], ["O", "4e", 0, 0, 0.0942], ["O", "4e", 0, 0, 0.376], ["O", "4g", 0.2813, 0.7187, 0], ["O", "8h", 0, 0.5, 0.11], ["O", "8j", 0.305, 0.305, 0.2921]], "relaxed_in": "r²SCAN", "starting_structure": "a calculated one from the Materials Project"}, "ground_state": {"method": "r²SCAN", "program": "our DFT code", "energy_above_hull_meV_per_atom": 0, "magnetic_order": "none"}, "notes_on_the_results": {"notes": ["VASP then ran HSE06 on two of the defect's structures and on the perfect cell, with the atoms held. Those are the states that were stable in r²SCAN or might become so, with any other spin that lay lowest in PBEsol but that neither of the two could hold, and the hybrid hasn't tested any other charge. The valence-band top is the perfect cell's highest level, moved by r²SCAN's step from its k-point to the true top, and the gap of 5.3 eV is HSE06's by our DFT code.", "The study in r²SCAN has these doubts. At a charge of 0 the electron settles on La, whose empty 4f levels r²SCAN puts too low, so that charge's energy and levels aren't settled. The hybrid ran only on its structures, so a level beside a charge of 0 isn't settled here either.", "As the Fermi level rises through the gap, the defect's charge seems to go from +1 to 0. (+1/0) isn't settled: at a charge of 0, the study in r²SCAN, with self-interaction taken out, traps its electron, and the hybrid binds it less than that study does, and by under 0.6 eV if at all, on a structure from that study. It isn't known whether the defect can turn negative.", "Counting from the valence-band top, the study from r²SCAN's energies, in the same gap, has (+1/0) at 4.59 eV. That study's energy at a charge of 0 isn't plain r²SCAN's, whose self-interaction tends to spread a carrier. The trapped electron's energy is taken from its orbital, as calculated in the same structure without that carrier. Not all of that study's levels are settled.", "At a charge of +1, it has 12 O at 2.46 to 3.41 Å, where Ba had 12 O at 2.78 to 3.33 Å.", "With self-interaction taken out, the study in r²SCAN traps an electron 0.74 eV from the conduction-band bottom, at a charge of 0. Methods can differ by half an eV or more on such a carrier, even on one structure.", "Where La has a partly filled d or f shell, its levels are less sure, since its structures and spins come from semilocal functionals, and a hybrid too can misplace such a shell. Much of the conduction-band bottom lies on La, whose 4f levels r²SCAN misplaces, so the defect's levels are less sure than usual. At a charge of −1 the extra electrons spread widely from each of the search's usual starting structures that settled in PBEsol, whose conduction band lies too low. So four distorted starting structures were relaxed again at a k-point where that band lies 0.40 eV higher. None gave a settled structure with those electrons localised in the gap. A DX centre isn't ruled out.", "These further numbers aren't settled. A state at a charge of 0 isn't counted, since a carrier is bound less than in r²SCAN with its self-interaction taken out. If it is counted, then by HSE06's own states, at +1 and 0, (+1/0) lies 0.42 eV inside the conduction band.", "No starting structure put a second electron into the first one's distortion, so a state with two may lie lower than any here, which would deepen its level or add one.", "HSE06 often makes so wide a gap too narrow, by a few tenths of an eV or, in the widest, by over 2 eV, so levels may lie further from one edge or both than is given, and one just inside the true gap may be missed."]}, "run_times": {"this_property": ["Our DFT code, r²SCAN single point (48 atoms, 16 k-points): 43 s on 4 vCPUs (Intel Xeon).", "Our DFT code, HSE06 single point with band energies (48 atoms, 16 k-points, bands at 2 k-points): 7.2 min on 32 vCPUs (Intel Xeon).", "Our DFT code, r²SCAN single point with band energies (48 atoms, 36 k-points, bands at 4 k-points): 24 s on 16 vCPUs (Intel Xeon).", "Our DFT code, r²SCAN DFPT Γ-point phonons, permittivity and Born charges with their ground state (48 atoms, 16 k-points, 16-point k-mesh for the field's response in a reduced basis): 25 min on 16 vCPUs (AMD EPYC).", "pydefect, finite-size charge corrections, 15 runs: 2 to 5 s each on 4 vCPUs (AMD EPYC), summing to 57 s.", "Its runs, timed or not, include those on the perfect crystal, and the semilocal search for the defect's structures."]}}